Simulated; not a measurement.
{"conductor": "W (bcc)", "boundary": "Σ9 (114)[1-10] symmetric tilt boundary", "disorientation_deg": 38.9, "guest": "N", "series": ["The resistance that guests add to the Σ9 (114)[1-10] symmetric tilt boundary of W (bcc)", "The resistance that N adds to conductors' grain boundaries"], "method": "Landauer transmission at zero bias between two semi-infinite perfect crystals, from plane-wave PAW DFT in our DFT code, in r²SCAN, PBEsol, LAK (the meta-GGA of Lebeda, Aschebrock and Kümmel) and PBEsol+SOC (with spin–orbit coupling), all on one structure. The junction's potential comes from a slab of 66 atoms, with about 15 Å or more of each crystal, k-points that span 38 Å or more, a Gaussian smearing of 0.1 eV and no search for lower electronic states. Each crystal's potential comes from a bulk run of its own. The plane waves fade out smoothly around 510 eV in r²SCAN, 480 eV in PBEsol, 570 eV in LAK and 480 eV in PBEsol+SOC. The conductance per area, G, is averaged over the electrons' energies at 300 K, with the atoms at rest, and is summed over 1,356 inequivalent k-points in r²SCAN, which the program refined. With G₁ and G₂ the perfect crystals' ballistic conductances, the specific resistance is 1/G − (1/G₁ + 1/G₂)/2, a formula that takes the arriving electrons' directions to be randomised. 1 fΩ m² is 10⁻¹⁵ Ω m². Those sizes and methods are of the cell with 4.69 guests per nm². The clean boundary has the same cutoffs, in its own repeat.", "structure_found_by": "The clean boundary is flat, ordered and at 0 K. 4,197 trials on interatomic potentials, ranked by the learned potential PET-MAD, proposed its forms. r²SCAN relaxed the best in a periodic bicrystal, whose boundaries are about 13 Å apart, and this is the lowest that ended soundly, or the simplest that ties with it. It was then set between two perfect crystals at r²SCAN's lattice, which were held at the offset of that bicrystal's grains, and r²SCAN relaxed the 19 Å between them again, in a slab with about 7 Å or more of each. At 1.17 guests per nm², a learned potential proposed the guest's sites, r²SCAN relaxed 8 of them, and the lowest sound one was taken. Each denser cell starts from that site in a smaller repeat, with no new search, so it needn't be the lowest form at its coverage, and whether it would form wasn't calculated. Every cell was relaxed as a bicrystal with guests at one of its two boundaries, whose grains could part and slide, and then between perfect crystals as the clean one was. The guests are an ordered array, and not a random one. The dilute guest had no moment over 0.1 μB, so no cell has spin.", "tests": "On 15 ordered grain boundaries in 11 conductors, 25 Å of each crystal in the slab changed the resistance by at most 0.5%. Relaxing a region about 10 Å thicker around each of those boundaries changed its resistance by at most 2%. As a second code, SIESTA with TBtrans repeated 200 of our smaller ordered boundaries in PBEsol, on the same structures and by the same formula. Of those, 95 had a guest, and 183 were drawn at random. It gave no result on 2 more. Our DFT code's whole resistance differed from SIESTA's by a median 1.3%, and by at most 20%. In seven null tests, in which the guest was the host's own atom in a shaken supercell, the resistance came within 1.5% of the clean boundary's, and our margin for a real change is twice that. Without the refined run, what the guests add in the main method moved by a median 0.2% of the clean boundary's resistance, and by at most 3%, in 51 cells of 19 cases. A null test at copper's coherent twin was then 3.6% off, so without that run the margin is 7% at a boundary that reflects under a tenth.", "lab_check": "We found no usable measurement of what a known amount of an impurity adds to a boundary's resistance. On elemental metals' clean boundaries this method missed its lab check, as in earlier studies, since real polycrystals resisted up to several times as much.", "the_dilute_site": {"about": "In r²SCAN, PBEsol and RPBE, on r²SCAN's structures, scaled to each method's lattice, at a fixed length and at 0 K. A negative energy favours the boundary over the guest's lowest site in the bulk. In 20 tests, twice the area moved such an energy by about 0.04 eV on average (3 to 6% of the mean size), and by 0.2 eV at most. The lab check above isn't of these energies.", "sort": "an added atom", "distance_from_the_boundary's_plane_A": 0.97, "segregation_energy_eV": {"r²SCAN": -2.61, "PBEsol": -2.53, "RPBE": -2.42}}, "by_coverage": [{"guests_per_nm2": 1.17, "guests'_spacing_along_their_rows_and_between_those_A": [9.0, 9.5], "doubts": ["Some of these results are doubtful; see the notes after them."], "results": {"r²SCAN": {"specific_resistance_fOhm_m2": 1.35, "conductance_per_fOhm_m2": 0.3999, "perfect_crystal's_ballistic_conductance_per_fOhm_m2": 0.871, "percent_of_channels_reflected": 54.1, "program's_estimate_of_the_k_sum's_error_in_the_conductance_percent": 0.8}, "PBEsol": {"specific_resistance_fOhm_m2": 1.26, "conductance_per_fOhm_m2": 0.4337, "perfect_crystal's_ballistic_conductance_per_fOhm_m2": 0.953, "percent_of_channels_reflected": 54.5, "program's_estimate_of_the_k_sum's_error_in_the_conductance_percent": 0.8}, "LAK": {"specific_resistance_fOhm_m2": 1.54, "conductance_per_fOhm_m2": 0.352, "perfect_crystal's_ballistic_conductance_per_fOhm_m2": 0.766, "percent_of_channels_reflected": 54.1, "program's_estimate_of_the_k_sum's_error_in_the_conductance_percent": 0.7}, "PBEsol+SOC": {"specific_resistance_fOhm_m2": 1.56, "conductance_per_fOhm_m2": 0.3568, "perfect_crystal's_ballistic_conductance_per_fOhm_m2": 0.807, "percent_of_channels_reflected": 55.8, "program's_estimate_of_the_k_sum's_error_in_the_conductance_percent": 0.9}}, "clean_boundary's_specific_resistance_fOhm_m2": {"r²SCAN": 1.32, "PBEsol": 1.23, "LAK": 1.54, "PBEsol+SOC": 1.6}, "added_resistance_fOhm_m2": {"r²SCAN": 0.03, "PBEsol": 0.03, "LAK": -0.01, "PBEsol+SOC": -0.03}, "added_as_percent_of_the_clean": {"r²SCAN": 2, "PBEsol": 3, "LAK": -1, "PBEsol+SOC": -2}, "agreement": "The change is within our margin of 3% in every method.", "in_r²SCAN": {"guest's_neighbours_within_1.25_times_its_shortest_bonds_A": {"W": [2.04, 2.07, 2.09, 2.09, 2.14]}, "widening_over_the_clean_boundary_A": 0.06, "grains'_slide_from_the_start_A": 0.06, "largest_change_in_a_distance_under_3.5_A_from_the_start_A": 0.02, "guest's_Bader_charge_e": -1.55}, "notes_on_the_results": {"doubts": ["In r²SCAN and PBEsol and LAK and PBEsol+SOC this cell or the clean one lacks the second, refined self-consistent run, so their difference is less sure.", "In the transmission's longer slab r²SCAN leaves a force of 0.12 eV/Å on a relaxed atom."]}}, {"guests_per_nm2": 2.35, "guests'_spacing_along_their_rows_and_between_those_A": [5.3, 8.1], "doubts": ["Some of these results are doubtful; see the notes after them."], "results": {"r²SCAN": {"specific_resistance_fOhm_m2": 1.47, "conductance_per_fOhm_m2": 0.3822, "perfect_crystal's_ballistic_conductance_per_fOhm_m2": 0.87, "percent_of_channels_reflected": 56.1, "program's_estimate_of_the_k_sum's_error_in_the_conductance_percent": 0.7}, "PBEsol": {"specific_resistance_fOhm_m2": 1.35, "conductance_per_fOhm_m2": 0.4159, "perfect_crystal's_ballistic_conductance_per_fOhm_m2": 0.952, "percent_of_channels_reflected": 56.3, "program's_estimate_of_the_k_sum's_error_in_the_conductance_percent": 0.7}, "LAK": {"specific_resistance_fOhm_m2": 1.66, "conductance_per_fOhm_m2": 0.3369, "perfect_crystal's_ballistic_conductance_per_fOhm_m2": 0.766, "percent_of_channels_reflected": 56.0, "program's_estimate_of_the_k_sum's_error_in_the_conductance_percent": 0.7}, "PBEsol+SOC": {"specific_resistance_fOhm_m2": 1.63, "conductance_per_fOhm_m2": 0.3479, "perfect_crystal's_ballistic_conductance_per_fOhm_m2": 0.807, "percent_of_channels_reflected": 56.9, "program's_estimate_of_the_k_sum's_error_in_the_conductance_percent": 0.8}}, "clean_boundary's_specific_resistance_fOhm_m2": {"r²SCAN": 1.32, "PBEsol": 1.23, "LAK": 1.54, "PBEsol+SOC": 1.6}, "added_resistance_fOhm_m2": {"r²SCAN": 0.14, "PBEsol": 0.13, "LAK": 0.12, "PBEsol+SOC": 0.04}, "added_as_percent_of_the_clean": {"r²SCAN": 11, "PBEsol": 10, "LAK": 8, "PBEsol+SOC": 2}, "agreement": "The change is within our margin of 3% in some of the methods.", "in_r²SCAN": {"guest's_neighbours_within_1.25_times_its_shortest_bonds_A": {"W": [2.05, 2.06, 2.09, 2.1, 2.11]}, "widening_over_the_clean_boundary_A": 0.1, "grains'_slide_from_the_start_A": 0.25, "largest_change_in_a_distance_under_3.5_A_from_the_start_A": 0.27, "guest's_Bader_charge_e": -1.55}, "notes_on_the_results": {"doubts": ["The methods differ by more than twofold on what the guest adds, so its size is unsettled.", "In r²SCAN and PBEsol and LAK and PBEsol+SOC this cell or the clean one lacks the second, refined self-consistent run, so their difference is less sure.", "In the transmission's longer slab r²SCAN leaves a force of 0.10 eV/Å on a relaxed atom."]}}, {"guests_per_nm2": 4.69, "guests'_spacing_along_their_rows_and_between_those_A": [4.5, 4.8], "doubts": ["Some of these results are doubtful; see the notes after them."], "results": {"r²SCAN": {"specific_resistance_fOhm_m2": 1.65, "conductance_per_fOhm_m2": 0.3566, "perfect_crystal's_ballistic_conductance_per_fOhm_m2": 0.87, "percent_of_channels_reflected": 59.0, "program's_estimate_of_the_k_sum's_error_in_the_conductance_percent": 0.7}, "PBEsol": {"specific_resistance_fOhm_m2": 1.53, "conductance_per_fOhm_m2": 0.3869, "perfect_crystal's_ballistic_conductance_per_fOhm_m2": 0.951, "percent_of_channels_reflected": 59.3, "program's_estimate_of_the_k_sum's_error_in_the_conductance_percent": 0.7}, "LAK": {"specific_resistance_fOhm_m2": 1.85, "conductance_per_fOhm_m2": 0.3166, "perfect_crystal's_ballistic_conductance_per_fOhm_m2": 0.765, "percent_of_channels_reflected": 58.6, "program's_estimate_of_the_k_sum's_error_in_the_conductance_percent": 0.7}, "PBEsol+SOC": {"specific_resistance_fOhm_m2": 1.76, "conductance_per_fOhm_m2": 0.3335, "perfect_crystal's_ballistic_conductance_per_fOhm_m2": 0.807, "percent_of_channels_reflected": 58.7, "program's_estimate_of_the_k_sum's_error_in_the_conductance_percent": 0.8}}, "clean_boundary's_specific_resistance_fOhm_m2": {"r²SCAN": 1.32, "PBEsol": 1.23, "LAK": 1.54, "PBEsol+SOC": 1.6}, "added_resistance_fOhm_m2": {"r²SCAN": 0.33, "PBEsol": 0.31, "LAK": 0.31, "PBEsol+SOC": 0.16}, "added_as_percent_of_the_clean": {"r²SCAN": 25, "PBEsol": 25, "LAK": 20, "PBEsol+SOC": 10}, "agreement": "All 4 methods with a value have it raise the resistance, by 10% to 25%.", "in_r²SCAN": {"guest's_neighbours_within_1.25_times_its_shortest_bonds_A": {"W": [2.04, 2.07, 2.07, 2.12, 2.13]}, "widening_over_the_clean_boundary_A": 0.15, "grains'_slide_from_the_start_A": 0.4, "largest_change_in_a_distance_under_3.5_A_from_the_start_A": 0.2, "guest's_Bader_charge_e": -1.54}, "notes_on_the_results": {"doubts": ["From its start at the searched site the grains slid by 0.4 Å, and neighbours' distances changed by up to 0.2 Å. So the boundary has changed its form, and the added resistance includes that.", "The methods differ by more than twofold on what the guest adds, so its size is unsettled.", "In r²SCAN and PBEsol and LAK and PBEsol+SOC this cell or the clean one lacks the second, refined self-consistent run, so their difference is less sure."]}}], "the_boundary": {"about": "In r²SCAN, for the clean boundary in the periodic bicrystal. A bond joins atoms within 3.83 Å. An atom is disturbed if its neighbours lie, as a root mean square, over a tenth of the shortest bond from their places in either grain.", "lattice_constants_A": [3.169, 3.169, 3.169], "energy_J_m2": 2.654, "excess_volume_A3_per_A2": 0.35, "repeat's_area_A2": 21.3, "the_boundary's_plane_is": "no mirror or glide plane", "disturbed_atoms_per_nm2": 28.2, "net_bonds_missing_per_nm2": 14.1, "shortest_distances_A": {"bicrystal": {"W–W": 2.59}, "bulk": {"W–W": 2.74}}}, "structure_at_4.69_guests_per_nm2": {"guest's_place_among_the_atoms_between_counted_from_0": 12, "repeat_in_the_plane_A": [[4.4816, 0.0, 0.0], [-2.2408, 4.7535, 0.0]], "lower_crystal": {"fills_the_heights_below_A": 3.228, "vectors_A": [[-4.4816, 0.0, 0.0], [-2.2408, -4.7535, 0.0], [2.2408, 2.1127, 0.7469]], "atoms_A": [["W", 1.117, 2.418, 6.589]]}, "atoms_between_A": [["W", 1.117, 3.476, 3.595], ["W", 1.116, 0.835, 4.346], ["W", -1.125, 2.949, 5.095], ["W", 3.358, 0.31, 5.841], ["W", 1.113, 2.425, 6.586], ["W", -1.126, 4.53, 7.33], ["W", 3.353, 1.897, 8.079], ["W", 1.118, 4.017, 8.83], ["W", 1.104, 1.362, 9.53], ["W", -1.121, 3.51, 10.347], ["W", 3.316, 0.756, 11.129], ["W", 1.211, 2.733, 11.745], ["N", -0.172, 4.225, 12.103], ["W", -1.033, 2.677, 13.177], ["W", 1.271, 0.607, 13.722], ["W", 1.272, 3.229, 14.635], ["W", 3.483, 1.089, 15.317], ["W", -0.984, 3.775, 16.05], ["W", 1.252, 1.653, 16.802], ["W", 1.256, 4.301, 17.564], ["W", -0.985, 2.183, 18.289], ["W", 1.255, 0.071, 19.05], ["W", 1.257, 2.707, 19.788], ["W", 3.497, 0.597, 20.544], ["W", -0.984, 3.236, 21.286], ["W", 1.257, 1.126, 22.039]], "upper_crystal": {"fills_the_heights_above_A": 22.406, "vectors_A": [[4.4816, 0.0, 0.0], [2.2408, 4.7535, 0.0], [-2.2408, -2.1127, 0.7469]], "atoms_A": [["W", 1.257, 2.71, 19.792]]}}, "run_times": ["r²SCAN relaxation between two leads, in our DFT code, 2 runs (43 to 44 atoms): 42 to 112 s each on 16 vCPUs (AMD EPYC).", "r²SCAN relaxation of a bicrystal and its third vector, in our DFT code, 2 runs (136 to 137 atoms): 86 to 174 s each on 32 vCPUs (AMD EPYC, Intel Xeon).", "r²SCAN relaxation between two leads, in our DFT code, 2 runs (87 to 173 atoms): 233 to 510 s each on 32 vCPUs (AMD EPYC).", "r²SCAN transmission in our DFT code, 2 runs (131 to 261 atoms): 2,092 to 23,064 s each on 32 vCPUs (AMD EPYC).", "transmission in our DFT code, with no result as it passed its time limit: 36,004 s on 32 vCPUs (Intel Xeon).", "PBEsol transmission in our DFT code (261 atoms): 538 s on one H100.", "LAK transmission in our DFT code, in which at least one calculation stopped for want of memory (261 atoms): 674 s on 32 vCPUs (AMD EPYC).", "LAK transmission in our DFT code (261 atoms): 663 s on one H100.", "transmission in our DFT code, with no result as it passed its time limit: 7,204 s on one H100.", "PBEsol+SOC transmission in our DFT code, in which at least one calculation stopped for want of memory: 3 s on 32 vCPUs (AMD EPYC 9755).", "PBEsol+SOC transmission in our DFT code, 3 runs (65 to 261 atoms): 184 to 7,627 s each on one H100.", "r²SCAN transmission in our DFT code, 2 runs (65 to 66 atoms): 792 to 2,694 s each on 16 vCPUs (AMD EPYC, Intel Xeon).", "PBEsol transmission in our DFT code, 2 runs (65 to 66 atoms): 1,439 to 1,733 s each on 16 vCPUs (Intel Xeon, Intel Xeon 6975P-C).", "LAK transmission in our DFT code, 2 runs (65 to 66 atoms): 1,967 to 2,481 s each on 16 vCPUs (Intel Xeon, Intel Xeon 6975P-C).", "r²SCAN relaxation of a bicrystal and its third vector, in our DFT code, 4 runs (34 to 69 atoms): 65 to 133 s each on 16 vCPUs (AMD EPYC, AMD EPYC 9755, Intel Xeon, Intel Xeon 6975P-C).", "PBEsol transmission in our DFT code (131 atoms): 2,149 s on 32 vCPUs (AMD EPYC).", "LAK transmission in our DFT code (131 atoms): 3,717 s on 32 vCPUs (Intel Xeon).", "PBEsol+SOC transmission in our DFT code (66 atoms): 5,836 s on 32 vCPUs (Intel Xeon)."]}